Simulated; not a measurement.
{"formula": "LiNi2P3O10", "space_group": "P2_1/m", "property": "a calculation that gave no result", "of": {"calculation": "magnetocrystalline anisotropy", "settings": {"functional": "r2SCAN", "self-consistent": false}}, "method": {"name": "magnetocrystalline anisotropy, for the crystal as relaxed in r²SCAN+U (U = 2.4 eV on Ni)", "program": "dft"}, "notes": ["The remaining notes are on the crystal's structure and ground state.", "In our tests on oxides of divalent Mn or Ni, the gap in r²SCAN with a U was mostly too narrow, by up to 1.8 eV.", "r²SCAN+U can choose the wrong magnetic order, or give one to a crystal that really has none."], "structure": {"cell": {"a": 4.588, "b": 8.366, "c": 8.923, "beta": 98.01}, "sites": [["Li", "2a", 0, 0, 0], ["Ni", "4f", 0.0357, 0.0694, 0.3366], ["P", "2e", 0.3322, 0.25, 0.8214], ["P", "2e", 0.4632, 0.25, 0.146], ["P", "2e", 0.6016, 0.25, 0.5347], ["O", "2e", 0.2931, 0.25, 0.4458], ["O", "2e", 0.5538, 0.25, 0.9758], ["O", "2e", 0.5681, 0.25, 0.7104], ["O", "2e", 0.7677, 0.25, 0.2398], ["O", "4f", 0.1593, 0.0977, 0.8123], ["O", "4f", 0.2292, 0.5969, 0.4869], ["O", "4f", 0.2886, 0.0982, 0.1602]], "relaxed_in": "r²SCAN+U (U = 2.4 eV on Ni)", "starting_structure": "a measured one from the Crystallography Open Database"}, "ground_state": {"method": "r²SCAN+U", "program": "dft", "energy_above_hull_meV_per_atom": 0, "magnetic_order": "antiferromagnetic"}, "notes_on_the_results": {"notes": ["The anisotropy is not settled, since the spins' response to spin–orbit coupling comes out unstable. An unstable response may be the method's fault, or the calculated collinear order may be no minimum."]}, "run_times": {"this_calculation": ["r²SCAN single point with force-theorem magnetic anisotropy, stopped by an error, 3 runs (32 atoms, 45 k-points, spin-polarised): 70 s to 2.3 min each on 16 vCPUs (AMD EPYC), summing to 5.1 min."]}}